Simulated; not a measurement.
{"material": "amorphous SiO₂/largely crystalline HfO₂ with an oxide layer of 75% Sn and 25% Li", "family": "dipole layers between amorphous silica and largely crystalline hafnia", "design": {"dopant": "Sn", "codopant": "Li", "share": 25}, "added_cations_1e14_per_cm2": {"Li": 1.81, "Sn": 5.44}, "method": "Learned potentials made this structure. NEP89 quenched the two films, and PET-MAD relaxed them, and then, with every mass set to 25 u, melted the middle of the stack at 5000 K, held it at 3200 K for 4.5 ps, cooled it to 1400 K in 9 ps and then to 100 K, and relaxed it. r²SCAN at 500 eV (PAW, Γ point, dipole correction) then relaxed it for up to 12 steps, towards 0.12 eV/Å. Atoms tagged 0 stayed where the potentials put them, and those tagged 2 moved as one body. The undoped stacks' and crystalline oxides' values were calculated beforehand in the DFT code, with the same PAW files. A threshold shift is the vacuum step of a blank, which is the same stack with a layer of HfO₂, less this stack's.", "check_against_measurements": "This method missed its check: for six elements, differences between mean shifts were 0.32 V off, where 0.25 was allowed and predicting no change gives 0.44. That supports a large change's direction, and not its size. The other quantities are unchecked. No measured shift was compared for Li. No measured shift was compared for Sn.", "limits": "There is no silicon channel, gate metal or fixed charge, and the layer was put at the interface by hand. The potentials have no explicit long-range electrostatics. PET-MAD's energies favour large dipoles more than r²SCAN's do, so it probably exaggerates differences between layers. The slab's free faces can set its gap. The melt's height is fixed by an assumed volume for each oxide, which the added thickness mostly repeats.", "note": "This is one small glass. Its step scatters from glass to glass by 0.6 to 1.2 V, depending on the layer, so only the mean of many is a prediction. A state's shares are as the DFT code divides it among the atoms, and another division would give other shares.", "zero_of_the_shifts": "The blank only adds HfO₂ to HfO₂, which should shift nothing, yet its vacuum step lies 0.26 ± 0.05 V from that of the stack with no layer, for an unknown cause. So the zero of these shifts is unsure by about that much, and those from the blank were mostly more negative than the measured ones.", "threshold_shift_of_all_cells_V": {"mean": -0.307, "standard_error": 0.076, "cells": 122, "mean_from_the_stack_with_no_layer": -0.059}, "r2SCAN": {"vacuum_step_hafnia_less_silica_eV": -1.935, "slab_gap_eV": 2.765, "highest_filled_state_shares": {"O": 0.93, "Si": 0.05, "Hf": 0.0, "Sn": 0.0, "Li": 0.02}, "lowest_empty_state_shares": {"O": 0.61, "Si": 0.01, "Hf": 0.04, "Sn": 0.33, "Li": 0.01}, "threshold_shift_V": 1.187, "largest_force_left_eV_per_angstrom": 0.085, "dopants": {"Li": {"effective_coordination_number": 3.28, "oxygen_bond_angstrom": 1.961, "share_of_its_oxygens_on_Si": 0.5, "share_of_its_oxygens_on_Hf": 0.33}, "Sn": {"effective_coordination_number": 4.85, "oxygen_bond_angstrom": 2.028, "share_of_its_oxygens_on_Si": 0.13, "share_of_its_oxygens_on_Hf": 0.74}}, "Si_O_Si_bridges": 46, "oxygens_on_one_Si": 4, "O_O_bonds": 0}, "structure_from_the_learned_potentials": {"cell_angstrom": [10.5, 10.5, 29.0], "elements": "O Si Si O Si Si O O O O O O O O Si Si O Si O O Si O Si O O O O O O O O O Si Si Si Si O Si O O O O O O O O O Si Si Si O O Si O Si Si Si O O Si O Si O O O O O O O O Si O O O O Hf O Hf Hf O O Hf O O Hf O O O O O O O O O Hf O O O O Hf Hf O Hf Hf Hf O O Hf O Hf O O Hf Hf Hf O Hf O Hf Hf O Hf O O O O O O O O O O O O Hf O O Hf O O Hf Hf O O Sn O O O O Sn Sn Sn O O Sn O O O O O Li Sn O O Li", "tags": "001111010100100111101010100001111000001110011111100001000101111000001001212112212111211222221112121212211222212222211212111111122121111222211212111111111111111111111", "positions_angstrom": [[3.792, 8.636, 7.81], [7.759, 6.128, 6.077], [9.751, 1.182, 9.607], [5.236, 9.69, 12.283], [0.128, 8.67, 9.127], [1.399, 8.747, 11.948], [2.529, 9.743, 5.881], [4.081, 5.253, 10.005], [0.84, 8.974, 7.684], [9.648, 7.386, 9.07], [9.82, 1.981, 8.212], [0.315, 0.647, 6.192], [1.09, 8.4, 10.393], [5.934, 2.507, 5.786], [5.158, 8.145, 8.551], [5.682, 0.749, 12.114], [8.341, 3.475, 11.872], [3.214, 1.061, 9.256], [4.342, 1.58, 12.443], [5.305, 6.587, 8.169], [0.899, 1.065, 13.247], [7.894, 6.068, 7.688], [4.665, 5.283, 11.542], [7.062, 10.428, 5.741], [6.64, 3.145, 9.716], [6.581, 5.103, 5.629], [7.075, 1.338, 7.938], [5.059, 8.904, 5.503], [7.426, 7.683, 5.668], [5.03, 8.27, 10.138], [3.017, 8.543, 12.081], [6.012, 0.812, 10.536], [7.438, 4.174, 10.694], [0.003, 4.905, 6.216], [1.467, 10.311, 6.965], [2.9, 5.617, 6.01], [6.392, 8.9, 7.808], [5.436, 4.038, 6.094], [3.77, 4.035, 12.178], [4.463, 6.426, 12.596], [8.475, 1.207, 10.652], [0.161, 3.307, 6.062], [8.515, 2.015, 5.89], [6.283, 5.032, 11.39], [1.083, 10.318, 12.229], [0.094, 2.153, 10.662], [2.922, 2.288, 10.29], [9.289, 2.182, 11.71], [6.1, 1.705, 9.183], [7.073, 1.446, 6.32], [10.377, 5.223, 7.814], [4.625, 1.343, 8.518], [3.629, 8.592, 6.174], [8.58, 5.037, 9.91], [6.535, 8.962, 6.169], [9.963, 1.967, 6.592], [4.356, 5.309, 8.433], [1.904, 2.266, 12.817], [9.2, 5.596, 5.494], [3.184, 2.562, 11.884], [3.373, 10.259, 10.214], [4.165, 9.189, 11.147], [9.932, 10.105, 9.4], [1.372, 5.433, 5.542], [4.016, 4.548, 5.423], [2.956, 5.472, 7.635], [5.168, 4.098, 7.709], [2.117, 0.875, 8.039], [7.783, 3.567, 15.93], [3.246, 7.139, 5.602], [9.157, 5.873, 8.667], [6.78, 1.277, 13.174], [4.266, 7.398, 23.577], [2.611, 3.604, 17.952], [0.769, 10.212, 23.532], [5.906, 10.298, 19.433], [4.244, 9.177, 19.971], [0.768, 3.592, 22.042], [4.269, 8.844, 22.055], [2.384, 1.086, 17.32], [6.02, 5.007, 21.561], [2.448, 5.032, 19.424], [9.536, 8.597, 18.317], [7.856, 6.058, 16.692], [4.268, 3.591, 22.045], [5.706, 6.465, 18.115], [5.858, 8.964, 17.796], [6.02, 10.257, 21.571], [0.767, 4.957, 23.517], [7.766, 10.211, 23.532], [7.77, 4.958, 23.518], [2.518, 5.006, 21.562], [10.336, 5.949, 17.61], [9.743, 5.91, 14.561], [2.522, 10.412, 19.469], [7.766, 2.154, 23.573], [0.786, 6.319, 19.828], [7.766, 7.398, 23.576], [2.81, 6.584, 18.14], [6.017, 6.254, 23.147], [6.159, 5.176, 16.241], [4.266, 2.152, 23.576], [0.768, 8.845, 22.058], [0.823, 2.555, 17.85], [7.767, 2.212, 17.815], [2.519, 2.477, 21.76], [9.518, 7.731, 21.766], [7.768, 8.845, 22.056], [9.517, 10.257, 21.576], [6.182, 5.03, 19.489], [6.017, 7.73, 21.765], [2.517, 10.258, 21.573], [9.517, 6.252, 23.148], [9.516, 1.01, 23.157], [2.518, 6.253, 23.147], [0.887, 9.026, 19.935], [9.591, 5.096, 19.441], [0.768, 2.154, 23.572], [9.566, 10.297, 19.427], [6.017, 1.006, 23.154], [5.869, 3.81, 17.764], [0.887, 7.656, 18.288], [2.542, 9.066, 17.891], [5.978, 1.293, 18.065], [0.809, 3.757, 19.786], [9.875, 1.693, 13.139], [7.994, 1.041, 19.443], [9.517, 2.478, 21.762], [4.272, 10.21, 23.529], [5.722, 4.243, 14.504], [4.269, 4.957, 23.518], [0.738, 7.762, 13.012], [0.726, 1.024, 19.369], [7.701, 3.778, 19.901], [7.609, 7.775, 17.981], [9.519, 5.006, 21.56], [6.016, 2.478, 21.761], [7.766, 3.593, 22.043], [2.518, 7.732, 21.765], [4.299, 4.28, 19.926], [4.226, 2.289, 17.676], [2.518, 1.008, 23.155], [7.576, 9.049, 19.833], [0.768, 7.398, 23.576], [4.249, 7.752, 17.18], [3.747, 8.93, 15.523], [4.717, 6.452, 15.691], [7.385, 1.105, 15.957], [4.644, 2.009, 15.784], [10.06, 7.814, 14.613], [8.86, 10.351, 15.737], [6.32, 2.377, 14.764], [9.437, 9.616, 14.033], [9.57, 0.858, 17.358], [9.499, 4.755, 16.139], [8.257, 8.507, 16.126], [1.147, 0.621, 14.788], [0.416, 3.363, 16.087], [9.384, 3.533, 18.089], [0.773, 8.463, 16.133], [4.247, 7.913, 13.724], [2.185, 9.994, 16.021], [4.027, 1.209, 19.453], [7.946, 6.298, 19.419], [4.187, 5.278, 14.054]]}, "structure_after_r2SCAN": {"cell_angstrom": [10.5, 10.5, 29.0], "elements": "O Si Si O Si Si O O O O O O O O Si Si O Si O O Si O Si O O O O O O O O O Si Si Si Si O Si O O O O O O O O O Si Si Si O O Si O Si Si Si O O Si O Si O O O O O O O O Si O O O O Hf O Hf Hf O O Hf O O Hf O O O O O O O O O Hf O O O O Hf Hf O Hf Hf Hf O O Hf O Hf O O Hf Hf Hf O Hf O Hf Hf O Hf O O O O O O O O O O O O Hf O O Hf O O Hf Hf O O Sn O O O O Sn Sn Sn O O Sn O O O O O Li Sn O O Li", "tags": "001111010100100111101010100001111000001110011111100001000101111000001001212112212111211222221112121212211222212222211212111111122121111222211212111111111111111111111", "positions_angstrom": [[3.792, 8.636, 7.81], [7.759, 6.128, 6.077], [9.776, 1.177, 9.602], [5.169, 9.672, 12.278], [0.125, 8.654, 9.108], [1.365, 8.655, 11.88], [2.529, 9.743, 5.881], [4.08, 5.222, 9.997], [0.84, 8.974, 7.684], [9.613, 7.394, 9.067], [9.82, 1.981, 8.212], [0.315, 0.647, 6.192], [1.126, 8.31, 10.32], [5.934, 2.507, 5.786], [5.158, 8.145, 8.551], [5.747, 0.665, 12.018], [8.35, 3.461, 11.88], [3.213, 1.045, 9.243], [4.516, 1.667, 12.332], [5.305, 6.587, 8.169], [0.885, 0.948, 13.171], [7.894, 6.068, 7.688], [4.641, 5.235, 11.53], [7.062, 10.428, 5.741], [6.602, 3.083, 9.782], [6.581, 5.103, 5.629], [7.075, 1.338, 7.938], [5.059, 8.904, 5.503], [7.426, 7.683, 5.668], [5.014, 8.254, 10.138], [2.982, 8.497, 12.068], [6.075, 0.645, 10.445], [7.427, 4.148, 10.703], [0.003, 4.905, 6.216], [1.467, 10.311, 6.965], [2.9, 5.617, 6.01], [6.392, 8.9, 7.808], [5.436, 4.038, 6.094], [3.662, 4.03, 12.154], [4.43, 6.375, 12.578], [8.488, 1.209, 10.631], [0.161, 3.307, 6.062], [8.515, 2.015, 5.89], [6.263, 4.986, 11.41], [1.015, 10.226, 12.122], [0.11, 2.158, 10.658], [2.912, 2.266, 10.276], [9.299, 2.173, 11.693], [6.103, 1.659, 9.178], [7.073, 1.446, 6.32], [10.377, 5.223, 7.814], [4.625, 1.343, 8.518], [3.629, 8.592, 6.174], [8.551, 5.012, 9.892], [6.535, 8.962, 6.169], [9.963, 1.967, 6.592], [4.356, 5.309, 8.433], [1.999, 2.074, 12.823], [9.2, 5.596, 5.494], [3.214, 2.514, 11.858], [3.353, 10.247, 10.212], [4.121, 9.154, 11.133], [9.973, 10.1, 9.426], [1.372, 5.433, 5.542], [4.016, 4.548, 5.423], [2.956, 5.472, 7.635], [5.168, 4.098, 7.709], [2.117, 0.875, 8.039], [7.682, 3.326, 15.693], [3.246, 7.139, 5.602], [9.157, 5.873, 8.667], [6.866, 1.117, 13.09], [4.156, 7.068, 23.314], [2.462, 3.346, 17.678], [0.659, 9.882, 23.269], [5.809, 10.016, 19.195], [4.151, 8.853, 19.699], [0.658, 3.263, 21.779], [4.159, 8.514, 21.792], [2.295, 0.799, 17.15], [5.911, 4.678, 21.297], [2.337, 4.727, 19.17], [9.444, 8.28, 18.093], [7.746, 5.836, 16.419], [4.158, 3.262, 21.781], [5.608, 6.251, 17.92], [5.8, 8.74, 17.531], [5.91, 9.927, 21.307], [0.658, 4.628, 23.254], [7.656, 9.882, 23.268], [7.66, 4.629, 23.254], [2.409, 4.676, 21.298], [10.242, 5.656, 17.348], [9.662, 5.725, 14.328], [2.407, 10.134, 19.226], [7.656, 1.824, 23.31], [0.675, 6.016, 19.579], [7.656, 7.069, 23.312], [2.721, 6.3, 17.935], [5.907, 5.924, 22.884], [6.03, 4.976, 15.992], [4.156, 1.822, 23.312], [0.658, 8.516, 21.794], [0.697, 2.264, 17.572], [7.669, 1.973, 17.676], [2.409, 2.148, 21.496], [9.408, 7.401, 21.502], [7.658, 8.515, 21.792], [9.407, 9.928, 21.312], [6.073, 4.756, 19.234], [5.907, 7.401, 21.501], [2.408, 9.929, 21.309], [9.407, 5.923, 22.884], [9.406, 0.681, 22.893], [2.408, 5.924, 22.884], [0.792, 8.72, 19.679], [9.504, 4.813, 19.181], [0.658, 1.824, 23.308], [9.486, 9.991, 19.173], [5.908, 0.677, 22.89], [5.742, 3.607, 17.493], [0.799, 7.357, 18.038], [2.453, 8.769, 17.669], [5.865, 1.121, 17.969], [0.701, 3.449, 19.534], [9.89, 1.639, 13.103], [7.908, 0.709, 19.213], [9.407, 2.149, 21.498], [4.162, 9.88, 23.266], [5.538, 3.999, 14.331], [4.159, 4.628, 23.254], [0.69, 7.651, 12.912], [0.614, 0.731, 19.139], [7.552, 3.436, 19.605], [7.527, 7.514, 17.73], [9.409, 4.676, 21.296], [5.906, 2.149, 21.497], [7.657, 3.263, 21.779], [2.409, 7.402, 21.502], [4.19, 3.918, 19.636], [4.114, 2.069, 17.529], [2.408, 0.679, 22.891], [7.471, 8.73, 19.588], [0.658, 7.068, 23.313], [4.156, 7.529, 17.022], [3.713, 8.739, 15.364], [4.56, 6.235, 15.527], [7.203, 0.85, 15.851], [4.524, 1.732, 15.647], [9.914, 7.638, 14.438], [8.71, 10.191, 15.468], [6.187, 2.16, 14.638], [9.307, 9.439, 13.792], [9.485, 0.608, 17.118], [9.384, 4.51, 15.853], [8.208, 8.308, 15.884], [1.052, 0.403, 14.687], [0.286, 3.103, 15.825], [9.297, 3.262, 17.849], [0.704, 8.204, 15.923], [4.181, 7.797, 13.685], [2.115, 9.731, 15.829], [3.901, 0.917, 19.268], [7.846, 5.976, 19.143], [3.971, 5.126, 13.937]]}, "run_times": ["melt and quench of 2 cells with the learned potential PET-MAD, 64 runs (165 atoms): 2,043 to 7,352 s each on 4 vCPUs (AMD EPYC, Intel Xeon).", "r²SCAN relaxation, 126 runs (165 atoms): 115 to 735 s each on 16 vCPUs (AMD EPYC, Intel Xeon).", "HSE06 single point, 3 runs (165 atoms): 440 to 572 s each on 16 vCPUs (AMD EPYC)."]}